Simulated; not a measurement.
{"formula": "SrSbS2F", "space_group": "P-1", "property": "point defect", "of": {"defect": "N on S's site", "site": ["S", "2i", 0.1599, 0.3813, 0.3772]}, "method": {"name": "DD-RSH-CAM supercell at one k-point, with the atoms held where r²SCAN+rVV10 left them after a search in PBEsol, and corrected for its size", "program": "VASP 6.6.1, with our DFT code for the band gap and the permittivities, and pydefect 0.10.1 for the correction", "known_error": "Four deep acceptors' levels were 0.4 to 1.2 eV deeper than measured."}, "notes": ["Charges from +1 to −1 were calculated, in a supercell of 80 atoms whose images lie 11.7 Å apart. There, at one mean-value k-point, away from Γ, VASP relaxed twelve defect structures with PBEsol, and then, with r²SCAN+rVV10, the best at each charge that the defect held. A relaxation stops, often at its first step in the second functional, once it is predicted to gain under 4 meV more in the first or 8 meV in the second, and that gain is counted. One that runs out of steps may have up to 50 meV left. The size correction (after Kumagai and Oba) uses a static permittivity of 10.0 to 14.3 by axis. Of three sites it is on the one that is lowest at a charge of −1, by 0.50 and 0.58 eV in PBEsol. Its other charges were started only there, and on another site its levels may differ. Of the four sites that S has, only three were calculated.", "VASP then ran DD-RSH-CAM on three of the defect's structures and on the perfect cell, with the atoms held. Those are the states that were stable in r²SCAN or might become so, and the hybrid hasn't tested any other charge. The valence-band top is the perfect cell's highest level, moved by r²SCAN's step from its k-point to the true top, and the gap of 2.5 eV is DD-RSH-CAM's by our DFT code. These values leave out spin–orbit coupling, which hardly changes the ground state's gap. DD-RSH-CAM's share of exact exchange falls from 100% at short range to 17% at long range, which is the inverse of the crystal's electronic permittivity, and is half way between at 0.4 Å.", "Only the nearest neighbours are listed, so longer bonds may be left out.", "In our tests on seven alkali halides, DD-RSH-CAM's gap was within 0.45 eV of the measured one in five, and 0.8 and 1.3 eV too wide in the two fluorides. So this gap may be too wide, and levels may lie nearer one edge or both than is given.", "The remaining notes are on the crystal's structure and ground state.", "The gap in r²SCAN+rVV10 is typically 20 to 30% too narrow, by our tests."], "caution": "Some of these results are doubtful; see the notes after them.", "structure": {"cell": {"a": 5.785, "b": 5.857, "c": 13.34, "alpha": 85.58, "beta": 86.12, "gamma": 89.84}, "sites": [["Sr", "2i", 0.2318, 0.4792, 0.106], ["Sr", "2i", 0.2682, 0.0162, 0.8939], ["Sb", "2i", 0.2295, 0.9635, 0.3688], ["Sb", "2i", 0.2735, 0.5975, 0.6318], ["S", "2i", 0.1599, 0.3813, 0.3772], ["S", "2i", 0.2186, 0.9615, 0.1909], ["S", "2i", 0.2809, 0.5278, 0.8093], ["S", "2i", 0.335, 0.0203, 0.6291], ["F", "2i", 0.0001, 0.2489, 0.9993], ["F", "2i", 0.5, 0.2516, 0.9992]], "relaxed_in": "r²SCAN+rVV10", "starting_structure": "a calculated one from the Open Quantum Materials Database"}, "values": {"host_band_gap_eV": 2.45, "stable_charges": [1, 0, -1], "transition_levels": [{"charges": "+1/0", "above_valence_band_eV": 1.44, "below_conduction_band_eV": 1.01}, {"charges": "0/-1", "above_valence_band_eV": 1.69, "below_conduction_band_eV": 0.76}]}, "ground_state": {"method": "r²SCAN+rVV10", "program": "our DFT code", "energy_above_hull_meV_per_atom": 0, "magnetic_order": "none"}, "notes_on_the_results": {"notes": ["As the Fermi level rises through the gap, the defect's charge goes from +1 to 0, then −1. (+1/0) lies 1.44 eV above the valence-band top and 1.01 eV below the conduction-band bottom. (0/−1) lies 1.69 eV above the valence-band top and 0.76 eV below the conduction-band bottom.", "Counting from the valence-band top, the study from r²SCAN+rVV10's energies, in HSE06's gap of 2.1 eV, has (+1/0) at 1.15 eV; (0/−1) at 1.16 eV. That puts (+1/0) 0.91 eV and (0/−1) 0.90 eV below HSE06's conduction-band bottom.", "At a charge of −1, it has 2 Sb at 2.01 Å, where S had 2 Sb at 2.49 to 2.52 Å, and lies 0.5 Å off the site. At a charge of 0, with one unpaired electron and 72% of the atoms' spin on one N, it has 2 Sb at 2.07 Å, where S had 2 Sb at 2.49 to 2.52 Å, and lies 0.7 Å off the site. At a charge of +1, it has 1 S at 1.79 Å and 2 Sb at 2.11 to 2.14 Å, where S had 2 Sb at 2.49 to 2.52 Å, and lies 1.3 Å off the site, and one Sb atom has moved 0.7 Å towards the defect's site.", "At a charge of −1, DD-RSH-CAM leaves a force of 0.8 eV/Å, net of any in the perfect cell, on an atom, so that state might gain up to some tenths of an eV by relaxing."]}, "run_times": {"this_property": ["Our DFT code, r²SCAN DFPT permittivity and Born charges with their ground state (20 atoms, 36 k-points, further k-points of its own for the field's response): 3.3 min on 16 vCPUs (Intel Xeon).", "Our DFT code, RPA@r²SCAN dielectric matrix at one q-point with its ground state (20 atoms, 2 k-points, 1,876 empty bands, 150 eV screening cutoff): 98 s on 16 vCPUs (Intel Xeon).", "Our DFT code, DD-RSH-CAM single point (20 atoms, 24 k-points): 2.0 min on 32 vCPUs (Intel Xeon).", "Our DFT code, DD-RSH-CAM's screened stand-in single point with band energies (20 atoms, 24 k-points, bands at 3 k-points): 2.5 min on 32 vCPUs (Intel Xeon).", "Our DFT code, r²SCAN single point (20 atoms, 24 k-points): 19 s on 4 vCPUs (AMD EPYC).", "Our DFT code, r²SCAN single point (20 atoms, 100 k-points): 16 s on 16 vCPUs (AMD EPYC).", "Our DFT code, r²SCAN single point with band energies, 3 runs (20 atoms, 24 k-points): from 8 s (bands at 15 k-points) to 13 s (bands at 70 k-points) on 16 vCPUs (AMD EPYC), summing to 33 s.", "Our DFT code, HSE06 single point with band energies (20 atoms, 24 k-points, bands at 3 k-points): 2.0 min on 32 vCPUs (Intel Xeon).", "Our DFT code, r²SCAN single point with band energies (20 atoms, 50 k-points, bands at 4 k-points): 13 s on 16 vCPUs (Intel Xeon).", "Our DFT code, r²SCAN DFPT Γ-point phonons, permittivity and Born charges with their ground state (20 atoms, 36 k-points, further k-points of its own for the field's response): 4.0 min on 16 vCPUs (Intel Xeon).", "pydefect, finite-size charge corrections, 13 runs: 2 to 3 s each on 4 vCPUs, summing to 28 s.", "Its runs, timed or not, include those on the perfect crystal, and the semilocal search for the defect's structures."]}}